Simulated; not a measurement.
{"formula": "Pd4Pt7Sb", "space_group": "C2/m", "property": "orbital make-up of the electronic states", "method": {"name": "r²SCAN, with Löwdin's projections of the states", "program": "our DFT code", "known_error": "In our tests on 61 crystals, our DFT code and VASP agreed within 0.05 eV on a centre and 1 point on a share nine times in ten, but another choice of orbitals often changes a share by 10 to 60% of itself, and typically moves a centre by 0.1 eV, or by 0.3 for an early metal's d and 0.7 for a metal's p."}, "notes": ["Our DFT code projects the states on free atoms' orbitals, made orthogonal by Löwdin's method, and our own script averages over energy, so counts and shares are approximate.", "A shell's centre is the mean energy of the middle 80% of its filled states, over all its element's atoms, and its marks are the means around their 10% and 90% points. Its count includes its share of the bonds, so a formally empty shell has one too.", "Energies are from the Fermi level, and states are counted down to −12 eV, or −17 for Sb 5s and Sb 5p. A shell may have gaps between its marks, so its centre is a mean and needn't be a level. Weight in a distant band can pull a mark far out, and the centre too.", "Densities of states are of both spins, and are converged to about 5%, except beside narrow peaks and in dips. Those at the Fermi level are averaged over about 0.1 eV, so beside a steep edge they take in its tail.", "The rest of the states lies in shells that aren't named, such as most elements' outer s, or in no orbital, as between the atoms. Most metals' empty p shells aren't projected on, so their neighbours' counts and shares take in part of that weight.", "These states are calculated without spin–orbit coupling, which would split Pt 5d and Sb 5p."], "caution": "The crystal's structure or ground state is in some doubt; see the notes after the results.", "structure": {"cell": {"a": 8.843, "b": 3.988, "c": 11.159, "beta": 108.9}, "sites": [["Pd", "4i", 0.3281, 0, 0.3296], ["Pd", "4i", 0.3307, 0, 0.0837], ["Pt", "2a", 0, 0, 0], ["Pt", "4i", 0.0041, 0, 0.7521], ["Pt", "4i", 0.3366, 0, 0.586], ["Pt", "4i", 0.3402, 0, 0.8385], ["Sb", "2c", 0, 0, 0.5]], "relaxed_in": "r²SCAN", "starting_structure": "a calculated one from the Alexandria database"}, "values": {"filled_shells": {"Pd 4d": {"electrons_per_atom": 9.3, "centre_eV": -2.81, "lower_mark_eV": -5.3, "upper_mark_eV": -0.6}, "Pt 5d": {"electrons_per_atom": 9.0, "centre_eV": -3.23, "lower_mark_eV": -5.7, "upper_mark_eV": -0.7}, "Sb 5s": {"electrons_per_atom": 1.5, "centre_eV": -10.73, "lower_mark_eV": -12.1, "upper_mark_eV": -3.0}, "Sb 5p": {"electrons_per_atom": 3.1, "centre_eV": -5.53, "lower_mark_eV": -7.6, "upper_mark_eV": -1.8}}, "states_at_the_fermi_level_per_eV_per_atom": 1.16, "mean_states_per_eV_per_atom_in_ranges_from_the_fermi_level": {"−1.5 to 0 eV": 1.32, "−0.3 to 0 eV": 1.36, "0 to 0.3 eV": 0.93, "0 to 1.5 eV": 0.49}, "shares_at_the_fermi_level_percent": {"Pt 5d": 64, "Pd 4d": 29, "Sb 5p": 1, "Sb 5s": 1, "the rest": 4}, "states_at_the_fermi_level_per_eV_per_atom_of_its_element": {"Pd 4d": 1.01, "Pt 5d": 1.27, "Sb 5s": 0.15, "Sb 5p": 0.19}}, "ground_state": {"method": "r²SCAN", "program": "our DFT code", "energy_above_hull_meV_per_atom": 47, "magnetic_order": "antiferromagnetic", "kind_of_order_is_decided_in_this_method": false}, "notes_on_the_results": {"notes": ["Within 1.5 eV of the Fermi level the density of states, per eV and atom and averaged over about 0.1 eV, is highest (1.45) at −0.30 eV. Within 1.5 eV of the Fermi level it is lowest (0.30) at the upper end of that range.", "The remaining notes are on the crystal's structure and ground state.", "The magnetic order is undecided, since the lowest states are too close to rank with confidence. DFT often gives a metal weak moments that the real one lacks, so this one's may not be real.", "The moments vanish in a run with spin–orbit coupling, so the magnetic order that is given may exist only without it."]}, "run_times": {"this_property": ["Our DFT code, r²SCAN single point with density of states (24 atoms, 300 k-points, 1,296-point k-mesh for the density of states, spin-polarised): 3.9 min on 16 vCPUs (AMD EPYC)."]}}